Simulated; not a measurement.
{"formula": "Nd2Rh3Ge5", "space_group": "Ibam", "property": "magnetic ground state among collinear orders", "method": {"name": "r²SCAN", "program": "our DFT code", "known_error": "On metals with no moment on V to Ni or in an f shell in our tests, it told rightly whether a magnet has a net moment or is an antiferromagnet in 4 of 7, gave moments to 7 of 18 that have no magnetic order, and made weak magnets' moments several times too large. Its competing phases and elements may have used any of our builds. Put on one zero, their energies agreed within 0.13 meV per atom in nine of ten, but about one magnetic run in fifty ended in another state."}, "notes": ["The moments are spins alone, and a site's is that within a sphere whose radius is about 0.4 of its atom's shortest bond.", "A label such as Rh1 counts that element's sites, in the structure's order.", "Nd is calculated as trivalent, with its 4f electrons held in the core, so their moment and levels are left out. Its PAW file is pslibrary's, regenerated with an added f projector that was set by agreement with VASP."], "caution": "Some of these results are doubtful; see the notes after them.", "structure": {"cell": {"a": 10.092, "b": 12.023, "c": 6.048}, "sites": [["Nd", "8j", 0.2311, 0.3673, 0], ["Rh", "4a", 0, 0, 0.25], ["Rh", "8j", 0.1069, 0.6404, 0], ["Ge", "4b", 0.5, 0, 0.25], ["Ge", "8g", 0, 0.2235, 0.25], ["Ge", "8j", 0.1589, 0.1, 0]], "relaxed_in": "r²SCAN", "starting_structure": "a measured one from the Crystallography Open Database"}, "values": {"magnetic_order_without_4f_moments": "antiferromagnetic", "kind_of_order_is_decided_in_this_method": false, "net_moment_without_4f_moments_μB_per_formula_unit": 0.0, "site_moments_without_4f_moments_μB": {"Rh1": [0.18, -0.18]}, "list_of_orders": [{"order": "the ground state's order (spins opposed in half of the Rh1–Rh1 pairs at 7.85 Å)", "energy_meV_per_magnetic_atom": -1.2}, {"order": "parallel spins", "energy_meV_per_magnetic_atom": 0}, {"order": "spins opposed in all of the Rh1–Rh1 pairs at 7.85 Å", "energy_meV_per_magnetic_atom": 0.6}, {"order": "no moments", "energy_meV_per_magnetic_atom": 3.5}]}, "ground_state": {"method": "r²SCAN", "program": "our DFT code", "energy_above_hull_meV_per_atom": 0}, "notes_on_the_results": {"notes": ["By their coarse meshes of k-points, the list's energies can be several meV off.", "The crystal's relaxation began in space group C2/c with 20 atoms in the primitive cell, and ended within 0.03 Å of the higher symmetry of space group Ibam.", "The magnetic order is undecided, since the lowest states are too close to rank with confidence. The values are for one of them. Spins are parallel out to 6.05 Å, and opposed in half of the Rh1–Rh1 pairs at 7.85 Å and in half at 8.41 Å. The spins form alternating (110) layers, 7.7 Å apart. DFT often gives a metal weak moments, outside its 4f shells, that the real one lacks, so this one's may not be real. In the real crystal, ordered 4f spins can induce such weak moments, and set their order.", "This is the lowest state found from eight collinear starts. The list's distances and energies, per magnetic atom, are from rougher runs with fewer k-points, on the structure relaxed from parallel spins. With the two compared states relaxed and with the full k-points, this state lies 2.1 meV per magnetic atom below parallel spins. The atoms that count as magnetic here are 1/3 of the Rh."]}}